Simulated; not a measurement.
{"material": "ScGa on AlN(000-1)", "family": "contacts to nitride semiconductors", "design": {"semiconductor": "AlN", "face": "(000-1)", "contact": "ScGa"}, "name": "ScGa on AlN(000-1)", "semiconductor": "AlN", "semiconductor_face": "(000-1)", "contact": "ScGa", "contact_structure": "relaxed from COD 2310243", "contact_space_group": "Cmcm", "spin": "none, so any magnetic order is left out", "terminating_element": null, "segregated_element": null, "method": "Periodic cells of alternating semiconductor and contact, each with two interfaces and its own orientation of the contact, which takes the strain. The learned potential PET-MAD chose each cell's endings and arrangement. Our DFT code then relaxed all but the semiconductor's middle in r²SCAN (PAW, 480 eV). A barrier joins r²SCAN's Fermi level to the bulk's HSE06 band edges through the electrostatic potential in that middle, with spin–orbit coupling in the valence edge. It is the named face's, and the interface energy is the mean of that face's and the opposite one's. The interface energy is against the bulk semiconductor and the strained contact, whose strain energy is the learned potential's, at the chemical potentials given, which are in the middle of any range that is left free, and against the pure element for any added atoms. That with no reservoir has each cell at the potentials that favour it least, of those that the two crystals allow. A relaxation has settled once its forces are under 0.12 eV/Å and the next step promises under 0.03 eV, or once they are under 0.35 eV/Å and two steps have gained under 0.03 eV.", "check_against_measurements": {"summary": "This method failed its comparison with measurements on such contacts. Against published electron barriers of 13 contacts on GaN and AlN, it was 1.16 eV off (root mean square), though studies of n-type and p-type layers differ by more than that among themselves. Within one study, the difference between two contacts was 1.00 eV off, which is worse than the 0.42 eV of predicting none. AlGaN₂, BN, most compounds and interface energies are unchecked. That comparison came before the search was made to favour stoichiometric faces, and a rerun of most of its cases was still worse than predicting none. The calculated gaps of GaN and AlN are 3.15 and 5.61 eV, against a measured 3.43 (Liu et al., MRS Proceedings) and 6.02 (Physical Review B 82, 075208, 2010). So these values are this method's, and aren't known to be a real contact's.", "properties": {}}, "notes": ["on this polar face the barrier is rough, as the potential's slope in the semiconductor's middle is followed in a straight line to the face", "every interface is clean and at 0 K; the search lets the outer 3 to 4 Å of each crystal mix, which for a reactive metal can take up most or all of the contact, as that may be only 11 Å thick", "the search is short and can miss the lowest arrangement, and the barriers have no image lowering or band bending", "the k-mesh is shifted to leave out the zone's centre, so states at a band's very edge aren't sampled; a negative barrier means that the Fermi level lies in the band, and its size is rough", "VASP supplied the band edges' small steps from the k-mesh to the true extrema, and the spin–orbit shift", "in choosing the cells, any more or less N than a stoichiometric face has was priced at whichever end of the semiconductor's range of chemical potentials favours it least", "the search could add or remove outer atoms, so the element that meets the contact needn't be the one that usually ends this face"], "caution": "Some of these results are doubtful; see the notes after them.", "electron_barrier_eV": 2.0, "hole_barrier_eV": 3.61, "hse06_band_gap_eV": 5.61, "interface_energy_J_per_m2": 1.64, "interface_energy_with_no_reservoir_J_per_m2": 1.87, "values_are": "means over the cells", "cells_without_a_result": 0, "barrier_standard_error_eV": 0.18, "barrier_standard_error_is": "from these cells' scatter", "chemical_potentials_against_the_elements_eV": {"Al": -1.63, "N": -1.63, "Sc": -0.7, "Ga": -0.7}, "cells": [{"contact_face": "(111)", "contact_strains_percent": [1.2, -2.2], "area_angstrom2": 58.5, "formula": "Al62Ga16N63Sc20", "electron_barrier_eV": 1.66, "hole_barrier_eV": 3.95, "interface_energy_J_per_m2": 1.43, "rough_electron_barrier_at_the_opposite_face_eV": 2.58, "k_mesh": [6, 4, 1], "largest_force_eV_per_angstrom": 0.102, "relaxation_settled": true, "thickest_mixed_layer_angstrom": 0.0, "contact_atoms": 36, "contact_atoms_over_3.6_angstrom_from_the_semiconductors": 23, "structure_from_the_learned_potential": {"lattice_angstrom": [[4.659, 2.69, 0.0], [-7.765, 8.069, 0.0], [-0.355, 2.59, 35.0]], "species": ["Sc", "Sc", "Ga", "Ga", "Ga", "Sc", "Sc", "Ga", "Sc", "Sc", "Ga", "Ga", "Sc", "Al", "Al", "Al", "Al", "Al", "Al", "N", "N", "N", "N", "N", "N", "N", "Al", "Al", "Al", "Al", "Al", "Al", "Al", "N", "N", "N", "N", "N", "N", "N", "Al", "Al", "Al", "Al", "Al", "Al", "Al", "N", "N", "N", "N", "N", "N", "N", "Al", "Al", "Al", "Al", "Al", "Al", "Al", "N", "N", "N", "N", "N", "N", "N", "Al", "Al", "Al", "Al", "Al", "Al", "Al", "N", "N", "N", "N", "N", "N", "N", "Al", "Al", "Al", "Al", "Al", "Al", "Al", "N", "N", "N", "N", "N", "N", "N", "Al", "Al", "Al", "Al", "Al", "Al", "Al", "N", "N", "N", "N", "N", "N", "N", "Al", "Al", "Al", "Al", "Al", "Al", "Al", "N", "N", "N", "N", "N", "N", "N", "Al", "Al", "Al", "Al", "Al", "Al", "Al", "N", "N", "N", "N", "N", "N", "N", "Sc", "Sc", "Sc", "Sc", "Sc", "Ga", "Ga", "Ga", "Ga", "Sc", "Sc", "Ga", "Ga", "Sc", "Sc", "Sc", "Sc", "Ga", "Ga", "Ga", "Ga", "Sc", "Sc"], "cartesian_positions_angstrom": [[0.248, 6.467, -15.347], [1.74, 1.078, -15.402], [-5.775, 6.307, -15.332], [0.43, 3.579, -15.281], [-1.843, 7.476, -13.382], [-3.28, 9.907, -13.399], [-1.598, 4.646, -13.281], [-0.389, 2.03, -13.185], [1.664, 4.013, -12.916], [-4.458, 6.694, -12.934], [0.464, 6.569, -12.54], [-5.893, 9.132, -12.477], [-1.61, 7.998, -10.539], [-3.13, 5.273, -10.307], [-1.54, 2.709, -10.259], [0.037, 5.337, -10.263], [0.026, 0.074, -10.237], [-4.724, 8.167, -10.203], [1.582, 2.626, -10.193], [-4.597, 6.343, -9.779], [3.104, 3.616, -9.699], [0.032, 3.549, -9.691], [-3.181, 9.062, -9.694], [-1.568, 6.12, -9.693], [-3.088, 3.532, -9.608], [1.518, 0.906, -9.511], [-4.653, 6.28, -7.804], [-1.562, 6.251, -7.782], [-3.109, 8.979, -7.768], [0.006, 3.588, -7.738], [3.109, 3.598, -7.731], [-3.101, 3.577, -7.714], [1.546, 0.899, -7.643], [-1.549, 8.066, -7.238], [-3.12, 5.381, -7.19], [-4.645, 8.057, -7.18], [-0.006, 5.375, -7.177], [-1.537, 2.69, -7.166], [1.56, 2.71, -7.158], [4.641, 2.685, -7.152], [-4.648, 8.058, -5.263], [-3.11, 5.384, -5.273], [-1.549, 8.067, -5.291], [-1.548, 2.692, -5.252], [-0.005, 5.382, -5.264], [-0.007, -0.007, -5.246], [1.555, 2.702, -5.246], [1.557, 0.895, -4.698], [-4.664, 6.27, -4.691], [-3.1, 8.958, -4.69], [-3.107, 3.588, -4.694], [-1.557, 6.28, -4.696], [3.108, 3.589, -4.677], [-0.0, 3.59, -4.681], [1.553, 0.897, -2.781], [-4.659, 6.276, -2.781], [-3.106, 8.966, -2.781], [-3.106, 3.586, -2.781], [-1.553, 6.276, -2.781], [3.106, 3.586, -2.781], [0.0, 3.586, -2.781], [-4.659, 8.069, -2.193], [-3.106, 5.38, -2.193], [-1.553, 8.069, -2.193], [-1.553, 2.69, -2.193], [0.0, 5.38, -2.193], [0.0, 0.0, -2.193], [1.553, 2.69, -2.193], [-4.659, 8.069, -0.294], [-3.106, 5.38, -0.294], [-1.553, 8.069, -0.294], [-1.553, 2.69, -0.294], [0.0, 5.38, -0.294], [0.0, 0.0, -0.294], [1.553, 2.69, -0.294], [1.553, 0.897, 0.294], [-4.659, 6.276, 0.294], [-3.106, 8.966, 0.294], [-3.106, 3.586, 0.294], [-1.553, 6.276, 0.294], [3.106, 3.586, 0.294], [0.0, 3.586, 0.294], [1.553, 0.897, 2.193], [-4.659, 6.276, 2.193], [-3.106, 8.966, 2.193], [-3.106, 3.586, 2.193], [-1.553, 6.276, 2.193], [3.106, 3.586, 2.193], [0.0, 3.586, 2.193], [-4.659, 8.069, 2.781], [-3.106, 5.38, 2.781], [-1.553, 8.069, 2.781], [-1.553, 2.69, 2.781], [0.0, 5.38, 2.781], [0.0, 0.0, 2.781], [1.553, 2.69, 2.781], [-4.659, 8.073, 4.669], [-3.102, 5.384, 4.663], [-1.548, 8.073, 4.662], [-1.553, 2.687, 4.668], [0.003, 5.378, 4.666], [0.0, -0.0, 4.669], [1.548, 2.684, 4.668], [1.551, 0.892, 5.299], [-4.655, 6.279, 5.288], [-3.1, 8.963, 5.287], [-3.106, 3.593, 5.281], [-1.549, 6.281, 5.284], [3.099, 3.579, 5.282], [-0.004, 3.586, 5.29], [-3.102, 3.6, 7.15], [-1.536, 6.291, 7.153], [3.076, 3.563, 7.154], [-3.094, 8.966, 7.158], [-4.643, 6.292, 7.16], [-0.009, 3.576, 7.167], [1.542, 0.892, 7.183], [-1.577, 2.67, 7.766], [0.009, 5.39, 7.78], [4.634, 2.677, 7.789], [-4.639, 8.076, 7.797], [-3.086, 5.404, 7.795], [-1.526, 8.077, 7.812], [1.527, 2.678, 7.811], [-1.602, 2.608, 9.618], [0.062, 5.369, 9.631], [-3.068, 5.45, 9.65], [4.588, 2.681, 9.655], [-4.611, 8.134, 9.659], [-1.495, 8.095, 9.673], [1.459, 2.635, 9.709], [-6.24, 8.893, 10.281], [-0.103, 3.592, 10.272], [3.02, 3.537, 10.33], [-3.092, 3.666, 10.34], [-3.03, 8.954, 10.406], [-4.603, 6.33, 10.425], [-1.482, 6.285, 10.432], [-1.472, 4.212, 11.813], [-6.261, 7.44, 11.884], [0.036, 7.052, 12.024], [-3.12, 7.292, 12.179], [2.825, 3.292, 12.466], [1.659, 5.408, 13.936], [-4.845, 8.722, 14.039], [-1.454, 5.736, 14.148], [0.223, 0.138, 14.236], [0.027, 2.959, 14.33], [-1.194, 8.591, 14.502], [-2.043, 3.993, 16.062], [-3.545, 9.342, 16.2], [2.85, 3.77, 16.166], [-3.26, 6.542, 16.389], [-0.036, 5.976, 16.788], [-6.241, 8.687, 16.827], [0.217, 3.151, 17.032], [-1.266, 8.54, 17.157], [-0.627, 1.601, 18.796], [-2.13, 6.973, 18.908], [-3.431, 9.529, 19.014], [-1.91, 4.14, 18.993]]}, "structure_relaxed_in_r2scan": {"lattice_angstrom": [[4.659, 2.69, 0.0], [-7.765, 8.069, 0.0], [-0.39, 2.614, 34.97]], "species": ["Sc", "Sc", "Ga", "Ga", "Ga", "Sc", "Sc", "Ga", "Sc", "Sc", "Ga", "Ga", "Sc", "Al", "Al", "Al", "Al", "Al", "Al", "N", "N", "N", "N", "N", "N", "N", "Al", "Al", "Al", "Al", "Al", "Al", "Al", "N", "N", "N", "N", "N", "N", "N", "Al", "Al", "Al", "Al", "Al", "Al", "Al", "N", "N", "N", "N", "N", "N", "N", "Al", "Al", "Al", "Al", "Al", "Al", "Al", "N", "N", "N", "N", "N", "N", "N", "Al", "Al", "Al", "Al", "Al", "Al", "Al", "N", "N", "N", "N", "N", "N", "N", "Al", "Al", "Al", "Al", "Al", "Al", "Al", "N", "N", "N", "N", "N", "N", "N", "Al", "Al", "Al", "Al", "Al", "Al", "Al", "N", "N", "N", "N", "N", "N", "N", "Al", "Al", "Al", "Al", "Al", "Al", "Al", "N", "N", "N", "N", "N", "N", "N", "Al", "Al", "Al", "Al", "Al", "Al", "Al", "N", "N", "N", "N", "N", "N", "N", "Sc", "Sc", "Sc", "Sc", "Sc", "Ga", "Ga", "Ga", "Ga", "Sc", "Sc", "Ga", "Ga", "Sc", "Sc", "Sc", "Sc", "Ga", "Ga", "Ga", "Ga", "Sc", "Sc"], "cartesian_positions_angstrom": [[0.25, 6.442, -15.358], [1.774, 1.04, -15.427], [-5.771, 6.282, -15.326], [0.428, 3.549, -15.318], [-1.853, 7.426, -13.385], [-3.274, 9.877, -13.415], [-1.613, 4.587, -13.327], [-0.378, 1.989, -13.191], [1.683, 4.011, -13.003], [-4.456, 6.682, -12.98], [0.456, 6.549, -12.55], [-5.877, 9.125, -12.494], [-1.612, 7.992, -10.571], [-3.131, 5.288, -10.324], [-1.541, 2.707, -10.321], [0.034, 5.343, -10.276], [0.019, 0.062, -10.272], [-4.721, 8.147, -10.238], [1.586, 2.632, -10.226], [-4.602, 6.333, -9.75], [3.106, 3.616, -9.687], [0.028, 3.548, -9.689], [-3.186, 9.051, -9.688], [-1.562, 6.128, -9.676], [-3.086, 3.539, -9.613], [1.52, 0.904, -9.537], [-4.655, 6.278, -7.82], [-1.561, 6.254, -7.795], [-3.11, 8.975, -7.79], [0.004, 3.586, -7.768], [3.109, 3.599, -7.762], [-3.1, 3.581, -7.74], [1.548, 0.897, -7.681], [-1.551, 8.066, -7.218], [-3.12, 5.382, -7.177], [-4.648, 8.058, -7.172], [-0.004, 5.374, -7.17], [-1.54, 2.691, -7.161], [1.559, 2.707, -7.158], [4.643, 2.685, -7.152], [-4.652, 8.06, -5.275], [-3.111, 5.383, -5.282], [-1.551, 8.068, -5.3], [-1.549, 2.692, -5.267], [-0.003, 5.38, -5.275], [-0.006, -0.006, -5.262], [1.554, 2.699, -5.263], [1.555, 0.896, -4.682], [-4.663, 6.272, -4.679], [-3.102, 8.959, -4.679], [-3.106, 3.588, -4.679], [-1.556, 6.279, -4.684], [3.107, 3.589, -4.668], [0.0, 3.589, -4.67], [1.553, 0.897, -2.781], [-4.659, 6.276, -2.781], [-3.106, 8.966, -2.781], [-3.106, 3.586, -2.781], [-1.553, 6.276, -2.781], [3.106, 3.586, -2.781], [0.0, 3.586, -2.781], [-4.659, 8.069, -2.193], [-3.106, 5.38, -2.193], [-1.553, 8.069, -2.193], [-1.553, 2.69, -2.193], [0.0, 5.38, -2.193], [0.0, 0.0, -2.193], [1.553, 2.69, -2.193], [-4.659, 8.069, -0.294], [-3.106, 5.38, -0.294], [-1.553, 8.069, -0.294], [-1.553, 2.69, -0.294], [0.0, 5.38, -0.294], [0.0, 0.0, -0.294], [1.553, 2.69, -0.294], [1.553, 0.897, 0.294], [-4.659, 6.276, 0.294], [-3.106, 8.966, 0.294], [-3.106, 3.586, 0.294], [-1.553, 6.276, 0.294], [3.106, 3.586, 0.294], [0.0, 3.586, 0.294], [1.553, 0.897, 2.193], [-4.659, 6.276, 2.193], [-3.106, 8.966, 2.193], [-3.106, 3.586, 2.193], [-1.553, 6.276, 2.193], [3.106, 3.586, 2.193], [0.0, 3.586, 2.193], [-4.659, 8.069, 2.781], [-3.106, 5.38, 2.781], [-1.553, 8.069, 2.781], [-1.553, 2.69, 2.781], [0.0, 5.38, 2.781], [0.0, 0.0, 2.781], [1.553, 2.69, 2.781], [-4.657, 8.072, 4.682], [-3.102, 5.384, 4.674], [-1.547, 8.072, 4.673], [-1.554, 2.687, 4.681], [0.002, 5.379, 4.679], [0.001, -0.0, 4.681], [1.545, 2.684, 4.679], [1.554, 0.892, 5.278], [-4.654, 6.276, 5.273], [-3.096, 8.962, 5.269], [-3.106, 3.595, 5.265], [-1.55, 6.282, 5.27], [3.098, 3.578, 5.259], [-0.004, 3.588, 5.273], [-3.104, 3.601, 7.157], [-1.535, 6.293, 7.162], [3.078, 3.563, 7.154], [-3.086, 8.962, 7.164], [-4.638, 6.289, 7.167], [-0.011, 3.576, 7.179], [1.544, 0.891, 7.188], [-1.58, 2.669, 7.73], [0.008, 5.392, 7.747], [4.635, 2.676, 7.746], [-4.637, 8.075, 7.756], [-3.081, 5.402, 7.774], [-1.519, 8.078, 7.789], [1.53, 2.678, 7.768], [-1.603, 2.603, 9.609], [0.051, 5.377, 9.625], [-3.07, 5.437, 9.663], [4.598, 2.68, 9.637], [-4.606, 8.135, 9.641], [-1.48, 8.091, 9.689], [1.459, 2.638, 9.704], [-6.232, 8.894, 10.214], [-0.104, 3.592, 10.198], [3.03, 3.532, 10.275], [-3.094, 3.644, 10.288], [-3.029, 8.962, 10.329], [-4.599, 6.346, 10.368], [-1.483, 6.284, 10.384], [-1.465, 4.217, 11.797], [-6.244, 7.442, 11.869], [0.111, 7.063, 12.106], [-3.066, 7.251, 12.121], [2.856, 3.268, 12.436], [1.751, 5.334, 13.895], [-4.854, 8.696, 14.029], [-1.73, 5.711, 14.078], [0.238, 0.15, 14.215], [0.084, 2.958, 14.317], [-1.262, 8.548, 14.472], [-2.099, 3.978, 16.023], [-3.593, 9.338, 16.192], [2.829, 3.767, 16.152], [-3.34, 6.529, 16.361], [-0.1, 5.963, 16.68], [-6.268, 8.67, 16.809], [0.184, 3.156, 17.004], [-1.319, 8.527, 17.126], [-0.643, 1.574, 18.754], [-2.174, 6.931, 18.843], [-3.47, 9.509, 18.974], [-1.952, 4.096, 18.923]]}}, {"contact_face": "(111)", "contact_strains_percent": [3.1, -4.0], "area_angstrom2": 58.5, "formula": "Al63Ga19N63Sc20", "electron_barrier_eV": 2.43, "hole_barrier_eV": 3.17, "interface_energy_J_per_m2": 1.56, "rough_electron_barrier_at_the_opposite_face_eV": 2.45, "k_mesh": [6, 4, 1], "largest_force_eV_per_angstrom": 0.113, "relaxation_settled": true, "thickest_mixed_layer_angstrom": 2.8, "contact_atoms": 39, "contact_atoms_over_3.6_angstrom_from_the_semiconductors": 21, "structure_from_the_learned_potential": {"lattice_angstrom": [[4.659, 2.69, 0.0], [-7.765, 8.069, 0.0], [4.791, -2.94, 35.929]], "species": ["Sc", "Sc", "Ga", "Ga", "Al", "Sc", "Ga", "Sc", "Ga", "Sc", "Ga", "Ga", "Sc", "Al", "Al", "Al", "Al", "Al", "Al", "N", "N", "N", "N", "N", "N", "N", "Al", "Al", "Al", "Al", "Al", "Al", "Al", "N", "N", "N", "N", "N", "N", "N", "Al", "Al", "Al", "Al", "Al", "Al", "Al", "N", "N", "N", "N", "N", "N", "N", "Al", "Al", "Al", "Al", "Al", "Al", "Al", "N", "N", "N", "N", "N", "N", "N", "Al", "Al", "Al", "Al", "Al", "Al", "Al", "N", "N", "N", "N", "N", "N", "N", "Al", "Al", "Al", "Al", "Al", "Al", "Al", "N", "N", "N", "N", "N", "N", "N", "Al", "Al", "Al", "Al", "Al", "Al", "Al", "N", "N", "N", "N", "N", "N", "N", "Al", "Al", "Al", "Al", "Al", "Al", "Al", "N", "N", "N", "N", "N", "N", "N", "Al", "Al", "Al", "Al", "Al", "Al", "Al", "N", "N", "N", "N", "N", "N", "N", "Sc", "Ga", "Sc", "Sc", "Sc", "Ga", "Ga", "Ga", "Ga", "Sc", "Sc", "Sc", "Sc", "Ga", "Ga", "Ga", "Ga", "Sc", "Sc", "Sc", "Sc", "Ga", "Ga", "Ga", "Ga", "Sc", "Sc"], "cartesian_positions_angstrom": [[3.138, 3.07, -15.306], [-0.741, 7.071, -15.296], [-3.45, 6.314, -15.271], [0.481, 2.27, -15.176], [-2.602, 5.007, -13.307], [0.806, 4.568, -13.225], [-1.215, 2.671, -13.233], [-3.064, 8.598, -13.078], [-5.072, 6.712, -12.985], [1.194, 1.064, -12.79], [3.15, 2.913, -12.501], [-0.679, 6.773, -12.488], [-3.112, 5.397, -10.442], [-4.702, 8.055, -10.326], [-1.501, 2.645, -10.276], [1.586, 2.758, -10.286], [4.598, 2.661, -10.277], [-1.538, 8.05, -10.213], [0.01, 5.432, -10.202], [1.512, 0.918, -9.8], [-3.135, 8.928, -9.743], [0.008, 3.606, -9.713], [-3.038, 3.49, -9.656], [-4.751, 6.346, -9.626], [3.122, 3.592, -9.598], [-1.498, 6.31, -9.558], [1.546, 0.899, -7.788], [-3.111, 8.955, -7.763], [0.005, 3.592, -7.752], [-3.087, 3.578, -7.744], [-4.671, 6.284, -7.733], [3.11, 3.593, -7.711], [-1.552, 6.275, -7.688], [-7.752, 8.058, -7.205], [1.55, 2.679, -7.198], [-4.669, 8.087, -7.198], [-3.119, 5.373, -7.172], [0.016, 5.373, -7.168], [-1.535, 2.697, -7.163], [-1.567, 8.078, -7.164], [-4.662, 8.076, -5.27], [-3.111, 5.377, -5.257], [-1.558, 8.074, -5.255], [-1.546, 2.694, -5.254], [0.008, 5.376, -5.256], [0.007, -0.004, -5.272], [1.552, 2.684, -5.268], [1.551, 0.895, -4.692], [-4.662, 6.282, -4.691], [-3.111, 8.967, -4.689], [-3.103, 3.586, -4.683], [-1.552, 6.274, -4.693], [3.108, 3.582, -4.702], [0.006, 3.584, -4.684], [1.553, 0.897, -2.781], [-4.659, 6.276, -2.781], [-3.106, 8.966, -2.781], [-3.106, 3.586, -2.781], [-1.553, 6.276, -2.781], [3.106, 3.586, -2.781], [0.0, 3.586, -2.781], [-4.659, 8.069, -2.193], [-3.106, 5.38, -2.193], [-1.553, 8.069, -2.193], [-1.553, 2.69, -2.193], [0.0, 5.38, -2.193], [0.0, 0.0, -2.193], [1.553, 2.69, -2.193], [-4.659, 8.069, -0.294], [-3.106, 5.38, -0.294], [-1.553, 8.069, -0.294], [-1.553, 2.69, -0.294], [0.0, 5.38, -0.294], [0.0, 0.0, -0.294], [1.553, 2.69, -0.294], [1.553, 0.897, 0.294], [-4.659, 6.276, 0.294], [-3.106, 8.966, 0.294], [-3.106, 3.586, 0.294], [-1.553, 6.276, 0.294], [3.106, 3.586, 0.294], [0.0, 3.586, 0.294], [1.553, 0.897, 2.193], [-4.659, 6.276, 2.193], [-3.106, 8.966, 2.193], [-3.106, 3.586, 2.193], [-1.553, 6.276, 2.193], [3.106, 3.586, 2.193], [0.0, 3.586, 2.193], [-4.659, 8.069, 2.781], [-3.106, 5.38, 2.781], [-1.553, 8.069, 2.781], [-1.553, 2.69, 2.781], [0.0, 5.38, 2.781], [0.0, 0.0, 2.781], [1.553, 2.69, 2.781], [-4.662, 8.07, 4.674], [-3.11, 5.383, 4.673], [-1.557, 8.072, 4.677], [-1.548, 2.689, 4.664], [0.0, 5.377, 4.669], [0.005, -0.001, 4.679], [1.56, 2.686, 4.673], [1.554, 0.898, 5.301], [-4.664, 6.281, 5.286], [-3.116, 8.966, 5.289], [-3.101, 3.581, 5.264], [-1.553, 6.275, 5.272], [3.11, 3.59, 5.283], [0.006, 3.579, 5.276], [-3.101, 3.579, 7.136], [-1.562, 6.273, 7.153], [0.024, 3.578, 7.153], [3.122, 3.6, 7.163], [-3.13, 8.956, 7.179], [-4.677, 6.286, 7.179], [-6.202, 8.968, 7.197], [-3.119, 5.358, 7.742], [0.008, 5.366, 7.743], [-1.571, 8.066, 7.763], [4.652, 2.688, 7.786], [-1.537, 2.71, 7.796], [1.586, 2.709, 7.801], [-4.674, 8.068, 7.845], [-3.137, 5.32, 9.603], [-0.01, 5.346, 9.599], [-1.583, 8.058, 9.639], [-3.101, 10.73, 9.652], [-1.535, 2.771, 9.668], [1.662, 2.733, 9.683], [-4.713, 8.07, 9.78], [-1.578, 6.222, 10.123], [-4.666, 6.216, 10.268], [-3.114, 8.96, 10.329], [-3.151, 3.543, 10.33], [1.468, 0.956, 10.33], [0.101, 3.579, 10.382], [3.184, 3.692, 10.4], [0.005, 1.757, 11.79], [-1.467, 6.312, 12.078], [1.239, 4.984, 12.112], [-4.284, 5.771, 12.276], [-2.954, 8.9, 12.45], [-5.484, 8.198, 13.096], [-1.349, 4.008, 13.153], [0.083, 0.293, 14.399], [-3.608, 4.266, 14.593], [-1.734, 6.341, 14.707], [2.066, 2.252, 14.797], [-1.427, 2.511, 15.379], [-5.322, 6.613, 15.378], [-3.385, 8.623, 15.311], [0.493, 4.553, 15.244], [-5.093, 9.001, 17.199], [-1.267, 4.953, 17.206], [-3.924, 4.119, 17.434], [-7.763, 8.217, 17.364], [1.215, 3.392, 17.864], [-2.64, 7.448, 17.891], [-5.278, 6.633, 18.12], [-1.43, 2.586, 18.136], [-2.342, 9.759, 19.882], [1.588, 5.756, 19.991], [-1.05, 4.908, 20.142], [-4.966, 8.924, 20.02]]}, "structure_relaxed_in_r2scan": {"lattice_angstrom": [[4.659, 2.69, 0.0], [-7.765, 8.069, 0.0], [4.807, -2.933, 35.924]], "species": ["Sc", "Sc", "Ga", "Ga", "Al", "Sc", "Ga", "Sc", "Ga", "Sc", "Ga", "Ga", "Sc", "Al", "Al", "Al", "Al", "Al", "Al", "N", "N", "N", "N", "N", "N", "N", "Al", "Al", "Al", "Al", "Al", "Al", "Al", "N", "N", "N", "N", "N", "N", "N", "Al", "Al", "Al", "Al", "Al", "Al", "Al", "N", "N", "N", "N", "N", "N", "N", "Al", "Al", "Al", "Al", "Al", "Al", "Al", "N", "N", "N", "N", "N", "N", "N", "Al", "Al", "Al", "Al", "Al", "Al", "Al", "N", "N", "N", "N", "N", "N", "N", "Al", "Al", "Al", "Al", "Al", "Al", "Al", "N", "N", "N", "N", "N", "N", "N", "Al", "Al", "Al", "Al", "Al", "Al", "Al", "N", "N", "N", "N", "N", "N", "N", "Al", "Al", "Al", "Al", "Al", "Al", "Al", "N", "N", "N", "N", "N", "N", "N", "Al", "Al", "Al", "Al", "Al", "Al", "Al", "N", "N", "N", "N", "N", "N", "N", "Sc", "Ga", "Sc", "Sc", "Sc", "Ga", "Ga", "Ga", "Ga", "Sc", "Sc", "Sc", "Sc", "Ga", "Ga", "Ga", "Ga", "Sc", "Sc", "Sc", "Sc", "Ga", "Ga", "Ga", "Ga", "Sc", "Sc"], "cartesian_positions_angstrom": [[3.129, 3.03, -15.319], [-0.763, 7.028, -15.33], [-3.474, 6.274, -15.32], [0.452, 2.264, -15.145], [-2.559, 5.023, -13.339], [0.792, 4.572, -13.254], [-1.218, 2.647, -13.169], [-3.045, 8.572, -13.124], [-5.069, 6.688, -13.057], [1.244, 1.022, -12.801], [3.171, 2.868, -12.518], [-0.681, 6.79, -12.48], [-3.12, 5.399, -10.497], [-4.694, 8.067, -10.364], [-1.498, 2.655, -10.295], [1.584, 2.756, -10.308], [4.605, 2.649, -10.284], [-1.537, 8.049, -10.228], [0.001, 5.444, -10.218], [1.512, 0.92, -9.785], [-3.129, 8.931, -9.71], [0.013, 3.616, -9.706], [-3.044, 3.502, -9.653], [-4.742, 6.348, -9.626], [3.123, 3.592, -9.612], [-1.51, 6.306, -9.551], [1.547, 0.899, -7.814], [-3.112, 8.953, -7.776], [0.005, 3.597, -7.774], [-3.087, 3.584, -7.762], [-4.67, 6.285, -7.753], [3.11, 3.595, -7.738], [-1.557, 6.276, -7.702], [-7.754, 8.063, -7.193], [1.55, 2.682, -7.19], [-4.673, 8.087, -7.182], [-3.122, 5.375, -7.158], [0.016, 5.377, -7.158], [-1.535, 2.697, -7.157], [-1.565, 8.079, -7.15], [-4.664, 8.077, -5.276], [-3.113, 5.377, -5.263], [-1.558, 8.076, -5.26], [-1.547, 2.694, -5.264], [0.007, 5.377, -5.263], [0.006, -0.002, -5.281], [1.55, 2.685, -5.279], [1.549, 0.898, -4.682], [-4.662, 6.284, -4.68], [-3.112, 8.969, -4.68], [-3.102, 3.586, -4.674], [-1.553, 6.276, -4.683], [3.107, 3.583, -4.692], [0.006, 3.586, -4.676], [1.553, 0.897, -2.781], [-4.659, 6.276, -2.781], [-3.106, 8.966, -2.781], [-3.106, 3.586, -2.781], [-1.553, 6.276, -2.781], [3.106, 3.586, -2.781], [0.0, 3.586, -2.781], [-4.659, 8.069, -2.193], [-3.106, 5.38, -2.193], [-1.553, 8.069, -2.193], [-1.553, 2.69, -2.193], [0.0, 5.38, -2.193], [0.0, 0.0, -2.193], [1.553, 2.69, -2.193], [-4.659, 8.069, -0.294], [-3.106, 5.38, -0.294], [-1.553, 8.069, -0.294], [-1.553, 2.69, -0.294], [0.0, 5.38, -0.294], [0.0, 0.0, -0.294], [1.553, 2.69, -0.294], [1.553, 0.897, 0.294], [-4.659, 6.276, 0.294], [-3.106, 8.966, 0.294], [-3.106, 3.586, 0.294], [-1.553, 6.276, 0.294], [3.106, 3.586, 0.294], [0.0, 3.586, 0.294], [1.553, 0.897, 2.193], [-4.659, 6.276, 2.193], [-3.106, 8.966, 2.193], [-3.106, 3.586, 2.193], [-1.553, 6.276, 2.193], [3.106, 3.586, 2.193], [0.0, 3.586, 2.193], [-4.659, 8.069, 2.781], [-3.106, 5.38, 2.781], [-1.553, 8.069, 2.781], [-1.553, 2.69, 2.781], [0.0, 5.38, 2.781], [0.0, 0.0, 2.781], [1.553, 2.69, 2.781], [-4.664, 8.071, 4.684], [-3.11, 5.384, 4.683], [-1.557, 8.073, 4.687], [-1.548, 2.69, 4.669], [-0.001, 5.379, 4.678], [0.004, -0.0, 4.689], [1.56, 2.686, 4.681], [1.554, 0.9, 5.293], [-4.663, 6.282, 5.277], [-3.115, 8.966, 5.278], [-3.1, 3.581, 5.255], [-1.553, 6.276, 5.268], [3.11, 3.594, 5.271], [0.006, 3.581, 5.262], [-3.098, 3.581, 7.143], [-1.562, 6.276, 7.17], [0.024, 3.58, 7.154], [3.121, 3.604, 7.166], [-3.131, 8.955, 7.186], [-4.678, 6.288, 7.188], [-6.202, 8.968, 7.212], [-3.122, 5.36, 7.721], [0.011, 5.366, 7.716], [-1.571, 8.07, 7.75], [4.647, 2.687, 7.757], [-1.532, 2.713, 7.774], [1.584, 2.714, 7.772], [-4.672, 8.067, 7.824], [-3.135, 5.323, 9.606], [-0.008, 5.352, 9.593], [-1.584, 8.056, 9.654], [-3.108, 10.731, 9.645], [-1.527, 2.766, 9.677], [1.657, 2.737, 9.678], [-4.714, 8.073, 9.794], [-1.573, 6.22, 10.086], [-4.666, 6.223, 10.241], [-3.116, 8.965, 10.3], [-3.146, 3.543, 10.282], [1.465, 0.961, 10.249], [0.106, 3.589, 10.348], [3.18, 3.686, 10.357], [0.019, 1.718, 11.818], [-1.47, 6.368, 12.066], [1.222, 5.005, 12.119], [-4.303, 5.797, 12.272], [-2.981, 8.877, 12.445], [-5.529, 8.173, 13.099], [-1.339, 4.014, 13.128], [0.068, 0.28, 14.387], [-3.623, 4.269, 14.585], [-1.754, 6.322, 14.691], [2.059, 2.226, 14.806], [-1.433, 2.498, 15.369], [-5.323, 6.59, 15.392], [-3.384, 8.613, 15.292], [0.505, 4.539, 15.215], [-5.08, 8.982, 17.196], [-1.282, 4.955, 17.181], [-3.947, 4.122, 17.423], [-7.777, 8.223, 17.345], [1.222, 3.378, 17.82], [-2.63, 7.444, 17.891], [-5.269, 6.628, 18.13], [-1.421, 2.582, 18.122], [-2.34, 9.748, 19.875], [1.562, 5.725, 19.948], [-1.07, 4.864, 20.103], [-4.96, 8.91, 20.011]]}}, {"contact_face": "(001)", "contact_strains_percent": [3.8, -2.2], "area_angstrom2": 41.8, "formula": "Al45Ga14N45Sc15", "electron_barrier_eV": 1.75, "hole_barrier_eV": 3.85, "interface_energy_J_per_m2": 1.78, "rough_electron_barrier_at_the_opposite_face_eV": 2.51, "k_mesh": [6, 4, 1], "largest_force_eV_per_angstrom": 0.09, "relaxation_settled": true, "thickest_mixed_layer_angstrom": 0.0, "contact_atoms": 29, "contact_atoms_over_3.6_angstrom_from_the_semiconductors": 20, "structure_from_the_learned_potential": {"lattice_angstrom": [[4.659, 2.69, 0.0], [-6.212, 5.38, 0.0], [0.622, -1.853, 36.836]], "species": ["Sc", "Sc", "Ga", "Ga", "Sc", "Ga", "Sc", "Ga", "Ga", "Al", "Al", "Al", "Al", "Al", "N", "N", "N", "N", "N", "Al", "Al", "Al", "Al", "Al", "N", "N", "N", "N", "N", "Al", "Al", "Al", "Al", "Al", "N", "N", "N", "N", "N", "Al", "Al", "Al", "Al", "Al", "N", "N", "N", "N", "N", "Al", "Al", "Al", "Al", "Al", "N", "N", "N", "N", "N", "Al", "Al", "Al", "Al", "Al", "N", "N", "N", "N", "N", "Al", "Al", "Al", "Al", "Al", "N", "N", "N", "N", "N", "Al", "Al", "Al", "Al", "Al", "N", "N", "N", "N", "N", "Al", "Al", "Al", "Al", "Al", "N", "N", "N", "N", "N", "Sc", "Sc", "Sc", "Ga", "Ga", "Ga", "Sc", "Sc", "Ga", "Ga", "Sc", "Sc", "Ga", "Ga", "Sc", "Sc", "Ga", "Ga", "Sc", "Sc"], "cartesian_positions_angstrom": [[0.865, 1.502, -15.126], [-2.316, 4.216, -15.087], [-2.441, 7.321, -15.012], [0.617, 4.603, -14.817], [-0.549, 6.657, -13.096], [-3.242, 5.92, -13.034], [2.713, 3.609, -12.949], [-0.691, 3.79, -12.648], [0.741, 1.513, -12.395], [-3.126, 5.412, -10.328], [0.015, 0.042, -10.284], [0.005, 5.311, -10.265], [-1.512, 2.72, -10.241], [1.509, 2.659, -10.175], [-3.107, 3.598, -9.746], [-1.542, 6.288, -9.747], [3.078, 3.595, -9.714], [-4.639, 6.254, -9.585], [0.006, 3.576, -9.558], [-1.55, 6.281, -7.782], [-3.107, 3.593, -7.778], [3.099, 3.586, -7.746], [-4.65, 6.265, -7.706], [-0.002, 3.588, -7.683], [0.002, 5.399, -7.186], [4.648, 2.685, -7.186], [-3.084, 5.372, -7.184], [-1.57, 2.684, -7.18], [1.561, 2.687, -7.157], [-3.095, 5.375, -5.266], [-1.561, 2.688, -5.261], [0.0, 5.39, -5.266], [-0.004, -0.004, -5.265], [1.558, 2.688, -5.25], [1.555, 0.889, -4.696], [-3.107, 3.586, -4.686], [-1.552, 6.277, -4.686], [3.108, 3.587, -4.685], [-0.003, 3.589, -4.699], [1.553, 0.897, -2.781], [-3.106, 3.586, -2.781], [-1.553, 6.276, -2.781], [3.106, 3.586, -2.781], [0.0, 3.586, -2.781], [-3.106, 5.38, -2.193], [-1.553, 2.69, -2.193], [0.0, 5.38, -2.193], [0.0, 0.0, -2.193], [1.553, 2.69, -2.193], [-3.106, 5.38, -0.294], [-1.553, 2.69, -0.294], [0.0, 5.38, -0.294], [0.0, 0.0, -0.294], [1.553, 2.69, -0.294], [1.553, 0.897, 0.294], [-3.106, 3.586, 0.294], [-1.553, 6.276, 0.294], [3.106, 3.586, 0.294], [0.0, 3.586, 0.294], [1.553, 0.897, 2.193], [-3.106, 3.586, 2.193], [-1.553, 6.276, 2.193], [3.106, 3.586, 2.193], [0.0, 3.586, 2.193], [-3.106, 5.38, 2.781], [-1.553, 2.69, 2.781], [0.0, 5.38, 2.781], [0.0, 0.0, 2.781], [1.553, 2.69, 2.781], [-3.106, 5.378, 4.667], [-1.553, 2.691, 4.668], [0.0, 5.378, 4.668], [0.003, 0.0, 4.668], [1.555, 2.694, 4.666], [1.555, 0.902, 5.28], [-3.108, 3.584, 5.29], [-1.554, 6.273, 5.282], [3.109, 3.588, 5.287], [-0.0, 3.584, 5.29], [1.561, 0.909, 7.154], [-1.561, 6.266, 7.156], [3.118, 3.592, 7.162], [-3.115, 3.583, 7.169], [-0.003, 3.584, 7.167], [-6.19, 5.374, 7.769], [-3.12, 5.378, 7.79], [1.563, 2.707, 7.795], [-0.013, 5.371, 7.798], [-1.556, 2.69, 7.804], [-6.142, 5.322, 9.619], [1.615, 2.765, 9.659], [-0.057, 5.384, 9.666], [-3.14, 5.352, 9.668], [-1.602, 2.711, 9.677], [-3.16, 3.572, 10.294], [-1.612, 6.26, 10.337], [3.211, 3.565, 10.339], [1.564, 0.983, 10.377], [0.002, 3.556, 10.391], [-0.045, 1.702, 11.746], [-3.003, 6.924, 12.054], [0.003, 4.639, 12.422], [-2.786, 3.848, 12.407], [1.274, 2.639, 13.986], [-1.878, 5.511, 14.208], [-4.776, 5.012, 14.283], [-1.698, 2.291, 14.393], [-2.837, 4.18, 16.136], [0.322, 1.488, 16.114], [0.115, 4.529, 16.065], [3.179, 1.897, 16.102], [-1.779, 5.513, 18.012], [1.327, 2.811, 18.042], [-4.747, 5.11, 18.038], [-1.609, 2.408, 18.015], [-2.81, 4.166, 19.886], [0.28, 1.5, 19.964], [0.12, 4.557, 19.942], [3.19, 1.884, 19.985]]}, "structure_relaxed_in_r2scan": {"lattice_angstrom": [[4.659, 2.69, 0.0], [-6.212, 5.38, 0.0], [0.581, -1.888, 36.797]], "species": ["Sc", "Sc", "Ga", "Ga", "Sc", "Ga", "Sc", "Ga", "Ga", "Al", "Al", "Al", "Al", "Al", "N", "N", "N", "N", "N", "Al", "Al", "Al", "Al", "Al", "N", "N", "N", "N", "N", "Al", "Al", "Al", "Al", "Al", "N", "N", "N", "N", "N", "Al", "Al", "Al", "Al", "Al", "N", "N", "N", "N", "N", "Al", "Al", "Al", "Al", "Al", "N", "N", "N", "N", "N", "Al", "Al", "Al", "Al", "Al", "N", "N", "N", "N", "N", "Al", "Al", "Al", "Al", "Al", "N", "N", "N", "N", "N", "Al", "Al", "Al", "Al", "Al", "N", "N", "N", "N", "N", "Al", "Al", "Al", "Al", "Al", "N", "N", "N", "N", "N", "Sc", "Sc", "Sc", "Ga", "Ga", "Ga", "Sc", "Sc", "Ga", "Ga", "Sc", "Sc", "Ga", "Ga", "Sc", "Sc", "Ga", "Ga", "Sc", "Sc"], "cartesian_positions_angstrom": [[0.906, 1.485, -15.168], [-2.3, 4.238, -15.091], [-2.397, 7.301, -15.024], [0.652, 4.57, -14.839], [-0.482, 6.65, -13.173], [-3.206, 5.931, -12.977], [2.742, 3.605, -13.034], [-0.667, 3.83, -12.657], [0.727, 1.525, -12.434], [-3.125, 5.415, -10.339], [0.018, 0.038, -10.305], [-0.007, 5.32, -10.316], [-1.516, 2.722, -10.292], [1.506, 2.647, -10.21], [-3.106, 3.594, -9.745], [-1.546, 6.288, -9.716], [3.078, 3.592, -9.718], [-4.643, 6.254, -9.581], [0.001, 3.58, -9.578], [-1.551, 6.28, -7.795], [-3.108, 3.591, -7.807], [3.097, 3.588, -7.778], [-4.652, 6.266, -7.721], [-0.004, 3.59, -7.716], [0.002, 5.398, -7.177], [4.644, 2.687, -7.175], [-3.087, 5.369, -7.172], [-1.569, 2.685, -7.176], [1.559, 2.69, -7.155], [-3.097, 5.374, -5.275], [-1.562, 2.688, -5.275], [0.001, 5.389, -5.277], [-0.007, -0.002, -5.275], [1.556, 2.691, -5.264], [1.554, 0.892, -4.684], [-3.107, 3.586, -4.673], [-1.552, 6.278, -4.676], [3.106, 3.588, -4.673], [-0.004, 3.589, -4.685], [1.553, 0.897, -2.781], [-3.106, 3.586, -2.781], [-1.553, 6.276, -2.781], [3.106, 3.586, -2.781], [0.0, 3.586, -2.781], [-3.106, 5.38, -2.193], [-1.553, 2.69, -2.193], [0.0, 5.38, -2.193], [0.0, 0.0, -2.193], [1.553, 2.69, -2.193], [-3.106, 5.38, -0.294], [-1.553, 2.69, -0.294], [0.0, 5.38, -0.294], [0.0, 0.0, -0.294], [1.553, 2.69, -0.294], [1.553, 0.897, 0.294], [-3.106, 3.586, 0.294], [-1.553, 6.276, 0.294], [3.106, 3.586, 0.294], [0.0, 3.586, 0.294], [1.553, 0.897, 2.193], [-3.106, 3.586, 2.193], [-1.553, 6.276, 2.193], [3.106, 3.586, 2.193], [0.0, 3.586, 2.193], [-3.106, 5.38, 2.781], [-1.553, 2.69, 2.781], [0.0, 5.38, 2.781], [0.0, 0.0, 2.781], [1.553, 2.69, 2.781], [-3.106, 5.377, 4.678], [-1.553, 2.691, 4.68], [0.0, 5.377, 4.679], [0.002, 0.001, 4.68], [1.556, 2.694, 4.677], [1.556, 0.904, 5.264], [-3.107, 3.583, 5.276], [-1.553, 6.274, 5.264], [3.109, 3.589, 5.274], [0.001, 3.584, 5.274], [1.562, 0.914, 7.158], [-1.559, 6.266, 7.158], [3.119, 3.594, 7.173], [-3.112, 3.582, 7.18], [-0.001, 3.584, 7.174], [-6.188, 5.374, 7.733], [-3.12, 5.382, 7.753], [1.564, 2.709, 7.77], [-0.014, 5.372, 7.765], [-1.551, 2.691, 7.778], [-6.148, 5.325, 9.608], [1.608, 2.758, 9.669], [-0.054, 5.384, 9.66], [-3.145, 5.357, 9.654], [-1.587, 2.71, 9.687], [-3.154, 3.576, 10.227], [-1.613, 6.262, 10.282], [3.211, 3.564, 10.282], [1.555, 0.973, 10.321], [0.008, 3.569, 10.349], [-0.05, 1.626, 11.783], [-2.958, 6.863, 12.08], [-0.0, 4.567, 12.417], [-2.821, 3.814, 12.386], [1.277, 2.597, 13.973], [-1.872, 5.434, 14.198], [-4.806, 4.986, 14.256], [-1.717, 2.261, 14.391], [-2.876, 4.135, 16.11], [0.296, 1.446, 16.091], [0.123, 4.467, 16.028], [3.168, 1.859, 16.029], [-1.773, 5.463, 17.962], [1.329, 2.754, 18.007], [-4.782, 5.065, 17.997], [-1.642, 2.349, 17.973], [-2.817, 4.135, 19.827], [0.246, 1.455, 19.919], [0.122, 4.52, 19.905], [3.184, 1.841, 19.965]]}}, {"contact_face": "(001)", "contact_strains_percent": [5.8, 2.3], "area_angstrom2": 66.8, "formula": "Al72Ga21N72Sc22", "electron_barrier_eV": 2.14, "hole_barrier_eV": 3.47, "interface_energy_J_per_m2": 1.8, "rough_electron_barrier_at_the_opposite_face_eV": 2.41, "k_mesh": [4, 4, 1], "largest_force_eV_per_angstrom": 0.118, "relaxation_settled": true, "thickest_mixed_layer_angstrom": 0.0, "contact_atoms": 43, "contact_atoms_over_3.6_angstrom_from_the_semiconductors": 30, "structure_from_the_learned_potential": {"lattice_angstrom": [[6.212, 5.38, 0.0], [-6.212, 5.38, 0.0], [-2.552, 0.534, 36.597]], "species": ["Sc", "Sc", "Sc", "Ga", "Ga", "Ga", "Sc", "Sc", "Sc", "Ga", "Ga", "Ga", "Ga", "Ga", "Al", "Al", "Al", "Al", "Al", "Al", "Al", "Al", "N", "N", "N", "N", "N", "N", "N", "N", "Al", "Al", "Al", "Al", "Al", "Al", "Al", "Al", "N", "N", "N", "N", "N", "N", "N", "N", "Al", "Al", "Al", "Al", "Al", "Al", "Al", "Al", "N", "N", "N", "N", "N", "N", "N", "N", "Al", "Al", "Al", "Al", "Al", "Al", "Al", "Al", "N", "N", "N", "N", "N", "N", "N", "N", "Al", "Al", "Al", "Al", "Al", "Al", "Al", "Al", "N", "N", "N", "N", "N", "N", "N", "N", "Al", "Al", "Al", "Al", "Al", "Al", "Al", "Al", "N", "N", "N", "N", "N", "N", "N", "N", "Al", "Al", "Al", "Al", "Al", "Al", "Al", "Al", "N", "N", "N", "N", "N", "N", "N", "N", "Al", "Al", "Al", "Al", "Al", "Al", "Al", "Al", "N", "N", "N", "N", "N", "N", "N", "N", "Al", "Al", "Al", "Al", "Al", "Al", "Al", "Al", "N", "N", "N", "N", "N", "N", "N", "N", "Sc", "Sc", "Sc", "Sc", "Ga", "Ga", "Ga", "Ga", "Sc", "Sc", "Sc", "Ga", "Ga", "Ga", "Sc", "Sc", "Sc", "Ga", "Ga", "Ga", "Sc", "Sc", "Sc", "Ga", "Ga", "Ga", "Sc", "Sc", "Sc"], "cartesian_positions_angstrom": [[3.52, 3.879, -15.192], [1.521, 9.274, -15.042], [-0.596, 3.913, -14.957], [-0.571, 6.901, -14.955], [1.464, 1.562, -14.967], [3.522, 6.929, -14.944], [-2.659, 6.423, -13.128], [-0.635, 1.038, -13.076], [1.514, 6.318, -13.028], [1.359, 3.243, -12.942], [-0.582, 8.416, -12.877], [-2.584, 3.188, -12.799], [3.552, 4.459, -12.61], [-4.745, 4.588, -12.397], [-0.009, 5.362, -10.26], [1.559, 2.677, -10.328], [-1.58, 2.697, -10.283], [1.566, 8.131, -10.285], [-1.545, 8.087, -10.275], [3.162, 5.359, -10.266], [-3.192, 5.327, -10.181], [-6.134, 5.344, -10.17], [1.563, 6.289, -9.805], [-1.587, 6.254, -9.773], [-0.008, 3.585, -9.714], [4.709, 6.277, -9.7], [3.104, 3.569, -9.649], [-0.004, 8.935, -9.6], [-3.103, 3.565, -9.578], [-4.652, 6.315, -9.577], [1.559, 6.287, -7.78], [0.002, 3.579, -7.768], [-1.569, 6.276, -7.765], [4.678, 6.282, -7.75], [3.101, 3.579, -7.743], [-0.002, 8.954, -7.704], [-3.101, 3.577, -7.692], [-4.657, 6.296, -7.691], [0.001, 5.388, -7.237], [3.108, 5.39, -7.216], [-1.562, 8.054, -7.177], [-3.099, 5.38, -7.165], [-1.536, 2.685, -7.171], [1.553, 8.053, -7.167], [1.546, 2.71, -7.157], [0.0, 10.755, -7.164], [-3.1, 5.381, -5.251], [-1.556, 8.064, -5.259], [-1.544, 2.688, -5.257], [0.002, 5.381, -5.281], [1.553, 8.06, -5.253], [-0.002, -0.001, -5.251], [1.551, 2.7, -5.252], [3.106, 5.383, -5.275], [-4.658, 6.279, -4.69], [3.108, 3.592, -4.692], [-3.105, 3.583, -4.693], [-1.547, 6.273, -4.69], [-0.001, 8.962, -4.691], [4.656, 6.274, -4.69], [-0.001, 3.594, -4.689], [1.552, 6.268, -4.696], [-4.659, 6.276, -2.781], [3.106, 3.586, -2.781], [-3.106, 3.586, -2.781], [-1.553, 6.276, -2.781], [0.0, 8.966, -2.781], [4.659, 6.276, -2.781], [0.0, 3.586, -2.781], [1.553, 6.276, -2.781], [-3.106, 5.38, -2.193], [-1.553, 8.069, -2.193], [-1.553, 2.69, -2.193], [0.0, 5.38, -2.193], [1.553, 8.069, -2.193], [0.0, 0.0, -2.193], [1.553, 2.69, -2.193], [3.106, 5.38, -2.193], [-3.106, 5.38, -0.294], [-1.553, 8.069, -0.294], [-1.553, 2.69, -0.294], [0.0, 5.38, -0.294], [1.553, 8.069, -0.294], [0.0, 0.0, -0.294], [1.553, 2.69, -0.294], [3.106, 5.38, -0.294], [-4.659, 6.276, 0.294], [3.106, 3.586, 0.294], [-3.106, 3.586, 0.294], [-1.553, 6.276, 0.294], [0.0, 8.966, 0.294], [4.659, 6.276, 0.294], [0.0, 3.586, 0.294], [1.553, 6.276, 0.294], [-4.659, 6.276, 2.193], [3.106, 3.586, 2.193], [-3.106, 3.586, 2.193], [-1.553, 6.276, 2.193], [0.0, 8.966, 2.193], [4.659, 6.276, 2.193], [0.0, 3.586, 2.193], [1.553, 6.276, 2.193], [-3.106, 5.38, 2.781], [-1.553, 8.069, 2.781], [-1.553, 2.69, 2.781], [0.0, 5.38, 2.781], [1.553, 8.069, 2.781], [0.0, 0.0, 2.781], [1.553, 2.69, 2.781], [3.106, 5.38, 2.781], [-3.108, 5.381, 4.669], [-1.55, 8.066, 4.673], [-1.553, 2.691, 4.671], [0.003, 5.383, 4.666], [1.554, 8.076, 4.671], [0.002, -0.003, 4.67], [1.552, 2.683, 4.67], [3.107, 5.382, 4.667], [-4.661, 6.268, 5.302], [3.104, 3.584, 5.264], [-3.106, 3.593, 5.29], [-1.555, 6.267, 5.288], [0.001, 8.966, 5.294], [4.664, 6.274, 5.278], [0.001, 3.592, 5.272], [1.553, 6.285, 5.281], [3.095, 3.582, 7.132], [0.002, 3.599, 7.144], [4.667, 6.261, 7.156], [1.566, 6.302, 7.16], [-1.555, 6.258, 7.167], [-3.105, 3.604, 7.172], [0.005, 8.971, 7.182], [-4.677, 6.26, 7.195], [-1.565, 8.051, 7.744], [-1.548, 2.69, 7.744], [3.103, 5.373, 7.749], [1.54, 2.692, 7.753], [0.022, 5.39, 7.795], [1.57, 8.093, 7.813], [6.194, 5.367, 7.841], [-3.106, 5.388, 7.852], [-1.602, 8.052, 9.585], [-1.532, 2.623, 9.586], [1.536, 2.705, 9.609], [3.113, 5.348, 9.618], [0.132, 5.422, 9.659], [1.584, 8.129, 9.702], [-3.163, 5.43, 9.748], [6.141, 5.329, 9.77], [3.084, 3.559, 10.207], [-0.049, 8.87, 10.316], [-4.735, 6.314, 10.328], [-0.026, 3.583, 10.317], [4.59, 6.288, 10.331], [1.639, 6.348, 10.346], [-3.0, 3.6, 10.411], [-1.479, 6.23, 10.416], [-1.416, 4.359, 11.703], [3.105, 6.837, 11.99], [-0.5, 7.568, 11.98], [0.865, 1.778, 12.197], [3.096, 3.872, 12.274], [-1.173, 2.45, 13.879], [-2.982, 7.294, 13.858], [1.132, 7.535, 14.081], [1.061, 4.607, 14.219], [5.124, 4.599, 14.213], [-3.301, 4.458, 14.326], [0.933, 9.182, 16.022], [-1.09, 3.852, 15.986], [3.096, 3.696, 15.891], [0.961, 1.542, 15.813], [-1.032, 6.857, 15.921], [3.108, 6.887, 15.976], [1.001, 7.424, 17.888], [-1.049, 2.041, 17.842], [-3.151, 7.406, 17.818], [1.024, 4.381, 17.816], [-1.092, 9.79, 17.839], [-3.169, 4.427, 17.853], [1.007, 9.219, 19.728], [-1.116, 3.825, 19.68], [3.096, 3.787, 19.706], [0.994, 1.461, 19.77], [-1.086, 6.84, 19.747], [3.072, 6.86, 19.762]]}, "structure_relaxed_in_r2scan": {"lattice_angstrom": [[6.212, 5.38, 0.0], [-6.212, 5.38, 0.0], [-2.586, 0.462, 36.575]], "species": ["Sc", "Sc", "Sc", "Ga", "Ga", "Ga", "Sc", "Sc", "Sc", "Ga", "Ga", "Ga", "Ga", "Ga", "Al", "Al", "Al", "Al", "Al", "Al", "Al", "Al", "N", "N", "N", "N", "N", "N", "N", "N", "Al", "Al", "Al", "Al", "Al", "Al", "Al", "Al", "N", "N", "N", "N", "N", "N", "N", "N", "Al", "Al", "Al", "Al", "Al", "Al", "Al", "Al", "N", "N", "N", "N", "N", "N", "N", "N", "Al", "Al", "Al", "Al", "Al", "Al", "Al", "Al", "N", "N", "N", "N", "N", "N", "N", "N", "Al", "Al", "Al", "Al", "Al", "Al", "Al", "Al", "N", "N", "N", "N", "N", "N", "N", "N", "Al", "Al", "Al", "Al", "Al", "Al", "Al", "Al", "N", "N", "N", "N", "N", "N", "N", "N", "Al", "Al", "Al", "Al", "Al", "Al", "Al", "Al", "N", "N", "N", "N", "N", "N", "N", "N", "Al", "Al", "Al", "Al", "Al", "Al", "Al", "Al", "N", "N", "N", "N", "N", "N", "N", "N", "Al", "Al", "Al", "Al", "Al", "Al", "Al", "Al", "N", "N", "N", "N", "N", "N", "N", "N", "Sc", "Sc", "Sc", "Sc", "Ga", "Ga", "Ga", "Ga", "Sc", "Sc", "Sc", "Ga", "Ga", "Ga", "Sc", "Sc", "Sc", "Ga", "Ga", "Ga", "Sc", "Sc", "Sc", "Ga", "Ga", "Ga", "Sc", "Sc", "Sc"], "cartesian_positions_angstrom": [[3.55, 3.93, -15.211], [1.534, 9.353, -15.092], [-0.566, 3.965, -15.01], [-0.54, 6.961, -14.982], [1.47, 1.632, -15.009], [3.572, 7.033, -14.975], [-2.665, 6.397, -13.212], [-0.608, 0.992, -13.157], [1.585, 6.359, -13.079], [1.334, 3.281, -12.921], [-0.569, 8.398, -12.879], [-2.466, 3.269, -12.836], [3.576, 4.42, -12.597], [-4.723, 4.58, -12.401], [-0.015, 5.363, -10.356], [1.539, 2.681, -10.323], [-1.587, 2.686, -10.326], [1.553, 8.141, -10.284], [-1.541, 8.076, -10.29], [3.157, 5.349, -10.273], [-3.182, 5.321, -10.227], [-6.144, 5.341, -10.221], [1.563, 6.29, -9.794], [-1.584, 6.251, -9.746], [-0.026, 3.593, -9.716], [4.699, 6.272, -9.689], [3.099, 3.558, -9.65], [-0.017, 8.942, -9.596], [-3.099, 3.56, -9.589], [-4.655, 6.308, -9.592], [1.551, 6.281, -7.815], [-0.007, 3.586, -7.799], [-1.566, 6.269, -7.794], [4.675, 6.279, -7.772], [3.098, 3.574, -7.764], [-0.008, 8.954, -7.724], [-3.103, 3.574, -7.722], [-4.66, 6.292, -7.721], [0.0, 5.386, -7.212], [3.103, 5.386, -7.204], [-1.566, 8.051, -7.164], [-3.103, 5.378, -7.157], [-1.541, 2.684, -7.161], [1.55, 8.05, -7.16], [1.539, 2.708, -7.154], [-0.001, 10.754, -7.152], [-3.103, 5.38, -5.262], [-1.559, 8.06, -5.268], [-1.547, 2.687, -5.267], [0.0, 5.381, -5.291], [1.551, 8.058, -5.265], [-0.003, -0.001, -5.26], [1.547, 2.7, -5.265], [3.103, 5.382, -5.287], [-4.659, 6.28, -4.679], [3.106, 3.59, -4.683], [-3.107, 3.582, -4.682], [-1.549, 6.271, -4.678], [-0.002, 8.961, -4.681], [4.654, 6.274, -4.679], [-0.004, 3.594, -4.678], [1.552, 6.268, -4.683], [-4.659, 6.276, -2.781], [3.106, 3.586, -2.781], [-3.106, 3.586, -2.781], [-1.553, 6.276, -2.781], [0.0, 8.966, -2.781], [4.659, 6.276, -2.781], [0.0, 3.586, -2.781], [1.553, 6.276, -2.781], [-3.106, 5.38, -2.193], [-1.553, 8.069, -2.193], [-1.553, 2.69, -2.193], [0.0, 5.38, -2.193], [1.553, 8.069, -2.193], [0.0, 0.0, -2.193], [1.553, 2.69, -2.193], [3.106, 5.38, -2.193], [-3.106, 5.38, -0.294], [-1.553, 8.069, -0.294], [-1.553, 2.69, -0.294], [0.0, 5.38, -0.294], [1.553, 8.069, -0.294], [0.0, 0.0, -0.294], [1.553, 2.69, -0.294], [3.106, 5.38, -0.294], [-4.659, 6.276, 0.294], [3.106, 3.586, 0.294], [-3.106, 3.586, 0.294], [-1.553, 6.276, 0.294], [0.0, 8.966, 0.294], [4.659, 6.276, 0.294], [0.0, 3.586, 0.294], [1.553, 6.276, 0.294], [-4.659, 6.276, 2.193], [3.106, 3.586, 2.193], [-3.106, 3.586, 2.193], [-1.553, 6.276, 2.193], [0.0, 8.966, 2.193], [4.659, 6.276, 2.193], [0.0, 3.586, 2.193], [1.553, 6.276, 2.193], [-3.106, 5.38, 2.781], [-1.553, 8.069, 2.781], [-1.553, 2.69, 2.781], [0.0, 5.38, 2.781], [1.553, 8.069, 2.781], [0.0, 0.0, 2.781], [1.553, 2.69, 2.781], [3.106, 5.38, 2.781], [-3.109, 5.381, 4.679], [-1.55, 8.066, 4.685], [-1.554, 2.693, 4.683], [0.004, 5.384, 4.675], [1.555, 8.078, 4.681], [0.003, -0.003, 4.682], [1.552, 2.684, 4.682], [3.106, 5.383, 4.681], [-4.659, 6.27, 5.291], [3.105, 3.584, 5.255], [-3.105, 3.596, 5.281], [-1.554, 6.265, 5.275], [0.002, 8.966, 5.282], [4.665, 6.276, 5.266], [0.001, 3.594, 5.262], [1.553, 6.288, 5.27], [3.096, 3.581, 7.146], [0.003, 3.6, 7.154], [4.67, 6.267, 7.166], [1.566, 6.303, 7.171], [-1.554, 6.257, 7.174], [-3.104, 3.606, 7.185], [0.008, 8.97, 7.192], [-4.673, 6.259, 7.207], [-1.56, 8.049, 7.712], [-1.546, 2.695, 7.726], [3.106, 5.376, 7.715], [1.538, 2.69, 7.731], [0.021, 5.391, 7.771], [1.573, 8.093, 7.787], [6.197, 5.368, 7.808], [-3.101, 5.39, 7.831], [-1.598, 8.055, 9.574], [-1.535, 2.633, 9.598], [1.534, 2.707, 9.614], [3.117, 5.353, 9.606], [0.122, 5.42, 9.666], [1.582, 8.127, 9.713], [-3.151, 5.421, 9.765], [6.143, 5.33, 9.772], [3.088, 3.568, 10.152], [-0.053, 8.878, 10.266], [-4.729, 6.311, 10.291], [-0.023, 3.588, 10.287], [4.595, 6.286, 10.276], [1.642, 6.338, 10.281], [-3.005, 3.593, 10.372], [-1.475, 6.244, 10.376], [-1.401, 4.359, 11.752], [3.09, 6.822, 12.009], [-0.537, 7.6, 11.993], [0.861, 1.757, 12.195], [3.09, 3.866, 12.244], [-1.192, 2.442, 13.841], [-3.009, 7.292, 13.829], [1.155, 7.537, 14.028], [1.049, 4.599, 14.199], [5.111, 4.612, 14.218], [-3.322, 4.498, 14.338], [0.918, 9.157, 15.999], [-1.092, 3.831, 15.951], [3.083, 3.682, 15.868], [0.938, 1.515, 15.789], [-1.035, 6.844, 15.84], [3.107, 6.881, 15.939], [0.984, 7.408, 17.842], [-1.066, 2.033, 17.812], [-3.151, 7.382, 17.776], [1.007, 4.378, 17.788], [-1.108, 9.78, 17.804], [-3.174, 4.426, 17.815], [0.994, 9.207, 19.672], [-1.119, 3.811, 19.638], [3.085, 3.759, 19.657], [0.995, 1.43, 19.731], [-1.077, 6.819, 19.722], [3.048, 6.808, 19.705]]}}], "notes_on_the_results": {"notes": ["in 1 of its 4 cells the two crystals have mixed, so the interface isn't abrupt: the barrier there is that of the mixed layer found, and not of the contact's own crystal and face, and the interface energy includes the heat of that reaction, as far as this thin cell and short search let it go", "the search could add or remove atoms at the chemical potentials given, as if from a reservoir, and the interface energy includes what that gained; had the two crystals been their only source, with pure elements left over, the same cells would give 1.87 J/m², or less if those elements reacted in turn"]}, "run_times": ["structure search with the learned potential PET-MAD, 4 runs (119 to 187 atoms): 642 to 836 s each on 16 vCPUs (AMD EPYC).", "r²SCAN relaxation in our DFT code, 4 runs (119 to 187 atoms): 153 to 582 s each on 16 vCPUs (AMD EPYC, Intel Xeon).", "r²SCAN single point in our DFT code (161 atoms): 542 s on 16 vCPUs (AMD EPYC).", "r²SCAN single point in our DFT code, 3 runs (119 to 187 atoms): 78 to 168 s each on 16 vCPUs (AMD EPYC)."]}